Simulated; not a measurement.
{"formula": "MgCO3", "space_group": "R-3c", "property": "relaxed structure and ground state", "method": {"name": "r²SCAN+rVV10", "program": "dft", "in_general": "The crystal is relaxed with density functional theory in a plane-wave PAW code, using r²SCAN+rVV10, with spin. That is r²SCAN, a meta-GGA functional, with the nonlocal rVV10 term for dispersion forces. DFT starts from a learned potential's guess (PET-MAD or PET-OMat) where that lies near the starting structure, and from the starting structure too where the guess goes far. A few collinear magnetic orders are tried wherever a moment survives, and the relaxation keeps the starting symmetry unless such an order lowers it. All this is at 0 K, for perfectly ordered crystals, without zero-point energy, spin–orbit coupling or a Hubbard U."}, "values": {"volume_Å3_per_atom": 9.17, "density_g_per_cm3": 3.05, "formation_energy_eV_per_atom": -2.26, "cohesive_energy_eV_per_atom": 5.87, "band_gap_eV": 5.81, "least_direct_gap_eV": 6.38, "magnetic_order": "none"}, "structure": {"cell": {"a": 4.626, "c": 14.848}, "sites": [["Mg", "6b", 0, 0, 0], ["C", "6a", 0, 0, 0.25], ["O", "18e", 0.2776, 0, 0.25]], "relaxed_in": "r²SCAN+rVV10", "starting_structure": "a measured one from the Crystallography Open Database", "before_relaxation": {"space_group": "R-3c", "cell": {"a": 4.635, "c": 15.019}, "sites": [["Mg", "6b", 0, 0, 0], ["C", "6a", 0, 0, 0.25], ["O", "18e", 0.2778, 0, 0.25]]}}, "measured": ["Measured at 297 K: a = 4.635 Å and c = 15.019 Å (Markgraf and Reeder, American Mineralogist 70, 590, 1985; COD 9000971). The relaxed volume is 1.5% smaller. In the measured cell, the relaxed fractional coordinates put every atom within 0.01 Å of its measured place."], "notes_on_the_results": {"notes": ["Relaxed MgCO₃: space group R-3c, 10 atoms in the primitive cell, 9.17 Å³ per atom, 3.05 g/cm³", "Neighbours: Mg has 6 O at 2.09 Å [MgO₆ octahedron]. C has 3 O at 1.28 Å. O has 1 C at 1.28 Å and 2 Mg at 2.09 Å. The shortest Mg–Mg distance is 3.64 Å.", "Formation energy: −2.260 eV per atom, from hcp Mg (space group P6_3/mmc), graphite (space group P6_3/mmc) and O₂ molecules.", "Cohesive energy: 5.87 eV per atom, from free atoms. The elements' own are Mg 1.82, C 7.71, O 2.85.", "Magnetism: no moments survive from a start with parallel spins.", "Band gap (r²SCAN+rVV10): 5.81 eV, indirect, from a point near k = (0.31, 0.31, 0) to a point near k = (0, 0, 1). The least direct gap is 6.38 eV, at a point near k = (0.02, 0, 0.56). Here k is in the reciprocal axes of the conventional cell."]}, "run_times": {"this_calculation": ["r²SCAN+rVV10 single point, 2 runs (10 atoms): 8 s (448 k-points) and 15 s (100 k-points, spin-polarised) on 4 vCPUs (Intel Xeon).", "r²SCAN+rVV10 relaxation (10 atoms, 100 k-points, 4 steps): 21 s on 4 vCPUs (Intel Xeon).", "r²SCAN+rVV10 single point with band energies, 3 runs (10 atoms, 100 k-points): from 6 s (bands at 29 k-points) to 20 s (bands at 92 k-points) on 4 vCPUs (Intel Xeon), summing to 32 s.", "Together these used 5.1 vCPU-minutes."]}}